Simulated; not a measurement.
{"formula": "TiMoTe3F", "space_group": "P3m1", "property": "orbital make-up of the electronic states", "method": {"name": "r²SCAN+rVV10, with Löwdin's projections of the states", "program": "our DFT code", "known_error": "In our tests on 61 crystals, our DFT code and VASP agreed within 0.05 eV on a centre and 1 point on a share nine times in ten, but another choice of orbitals often changes a share by 10 to 60% of itself, and typically moves a centre by 0.1 eV, or by 0.3 for an early metal's d and 0.7 for a metal's p."}, "notes": ["Our DFT code projects the states on free atoms' orbitals, made orthogonal by Löwdin's method, and our own script averages over energy, so counts and shares are approximate.", "A shell's centre is the mean energy of the middle 80% of its filled states, over all its element's atoms, and its marks are the means around their 10% and 90% points. Its count includes its share of the bonds, so a formally empty shell has one too.", "What a shell has below the lowest energy that is counted, as in the 2s bands of N, O and F, is left out, so its count can be short.", "Energies are from the valence-band top, and states are counted down to −12 eV, or −17 for Te 5s. A shell may have gaps between its marks, so its centre is a mean and needn't be a level. Weight in a distant band can pull a mark far out, and the centre too.", "The shares of the highest filled and the lowest empty state are means over any states that are degenerate with them. Those within 0.3 eV can differ, since a flatter band nearby can outweigh that state.", "The rest of the states lies in shells that aren't named, such as most elements' outer s, or in no orbital, as between the atoms. Most metals' empty p shells aren't projected on, so their neighbours' counts and shares take in part of that weight.", "These states are calculated without spin–orbit coupling, which would split Te 5p.", "The remaining notes are on the crystal's structure and ground state.", "Without a U, the gap in r²SCAN+rVV10 of a compound with moments on an open d shell can be several times too narrow.", "With spin–orbit coupling a gap in r²SCAN+rVV10 is usually too narrow, so it needn't be nearer the real one than the gap without.", "r²SCAN+rVV10 can choose the wrong magnetic order, or give one to a crystal that really has none."], "caution": "The crystal's structure or ground state is in some doubt; see the notes after the results.", "values": {"filled_shells": {"Ti 3d": {"electrons_per_atom": 2.7, "centre_eV": -1.86, "lower_mark_eV": -6.7, "upper_mark_eV": -0.5}, "Mo 4d": {"electrons_per_atom": 5.4, "centre_eV": -2.69, "lower_mark_eV": -6.2, "upper_mark_eV": -0.9}, "Te 5s": {"electrons_per_atom": 1.8, "centre_eV": -11.63, "lower_mark_eV": -12.8, "upper_mark_eV": -7.2}, "Te 5p": {"electrons_per_atom": 4.1, "centre_eV": -3.28, "lower_mark_eV": -5.6, "upper_mark_eV": -1.2}, "F 2p": {"electrons_per_atom": 5.6, "centre_eV": -6.98, "lower_mark_eV": -7.4, "upper_mark_eV": -5.9}}, "shares_within_0.3_eV_of_the_valence_band_top_percent": {"Ti 3d": 67, "Te 5p": 28, "F 2p": 2, "Mo 4d": 1, "Te 5s": 1, "the rest": 2}, "shares_within_0.3_eV_of_the_conduction_band_bottom_percent": {"Ti 3d": 79, "Te 5p": 7, "Mo 4d": 6, "F 2p": 2, "Te 5s": 1, "the rest": 5}, "shares_of_the_highest_filled_state_percent": {"Ti 3d": 64, "Te 5p": 34, "F 2p": 1, "the rest": 1}, "shares_of_the_lowest_empty_state_percent": {"Ti 3d": 82, "F 2p": 3, "Te 5p": 3, "Mo 4d": 1, "the rest": 11}, "other_spins_edge_below_the_valence_band_top_eV": 0.11, "other_spins_edge_above_the_conduction_band_bottom_eV": 0.13, "top_and_bottom_have_opposite_spins": false}, "structure": {"cell": {"a": 3.475, "c": 12.886}, "sites": [["Ti", "1a", 0, 0, 0], ["Mo", "1b", "1/3", "2/3", 0.4371], ["Te", "1a", 0, 0, 0.2966], ["Te", "1a", 0, 0, 0.5787], ["Te", "1b", "1/3", "2/3", 0.8548], ["F", "1b", "1/3", "2/3", 0.0824]], "relaxed_in": "r²SCAN+rVV10", "starting_structure": "a calculated one, made by putting other elements into a structure from the Materials Project or the Crystallography Open Database and relaxing it with the learned potential PET-OMat"}, "ground_state": {"method": "r²SCAN+rVV10", "program": "our DFT code", "energy_above_hull_meV_per_atom": 229, "magnetic_order": "ferromagnetic", "kind_of_order_is_decided_in_this_method": false}, "notes_on_the_results": {"notes": ["The remaining notes are on the crystal's structure and ground state.", "The crystal's relaxation moved far from the starting structure.", "The magnetic order is undecided, since the lowest states are too close to rank with confidence."]}, "run_times": {"this_property": ["Our DFT code, r²SCAN+rVV10 single point with density of states (6 atoms, 300 k-points, 1,620-point k-mesh for the density of states, spin-polarised): 32 s on 16 vCPUs (AMD EPYC)."]}}